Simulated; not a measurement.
{"formula": "Zr2Co3Ir", "space_group": "R-3m", "property": "magnetic ground state among collinear orders", "method": {"name": "r²SCAN", "program": "dft", "known_error": "On metals of V to Ni other than oxides and halides in our tests, it told rightly whether a magnet has a net moment or is an antiferromagnet in 82 of 96, made strong magnets' net moments 14% too large on average, and gave moments to 13 of 22 that have no magnetic order. Its competing phases and elements may have used any of our builds. Put on one zero, their energies agreed within 0.13 meV per atom in nine of ten, but about one magnetic run in fifty ended in another state."}, "notes": ["The moments are spins alone, and a site's is that within a sphere whose radius is about 0.4 of its atom's shortest bond.", "The values with spin–orbit coupling rest on a further run, with no atom moved and the spins started along c. All the others leave it out.", "Moments that are too large can reverse the polarisation's sign, as they do in iron.", "r²SCAN puts the magnetic metals Cr, Fe and Co too low in energy beside many of their compounds, so one that has been made can seem unstable, most of all where that element is among its competing phases.", "In our tests r²SCAN made most magnetic metals' net moments too large, a few by over half. A weak moment can be several times too large, and even a large one may not be real."], "caution": "Some of these results are doubtful; see the notes after them.", "structure": {"cell": {"a": 4.829, "c": 13.252}, "sites": [["Zr", "6c", 0, 0, 0.3851], ["Co", "9d", 0.5, 0, 0.5], ["Ir", "3a", 0, 0, 0]], "relaxed_in": "r²SCAN", "starting_structure": "a calculated one from the Alexandria database"}, "values": {"magnetic_order": "ferromagnetic", "kind_of_order_is_decided_in_this_method": true, "net_moment_μB_per_formula_unit": 3.9, "magnetisation_T": 0.51, "site_moments_μB": {"Zr": -0.22, "Co": 1.66}, "spin_polarisation_at_fermi_level_percent": -20, "with_spin_orbit": {"sizes_of_spin_moments_μB": {"Zr": 0.22, "Co": 1.65}, "net_spin_moment_μB_per_formula_unit": 3.87}, "without_it_on_the_same_k_points": {"sizes_of_spin_moments_μB": {"Zr": 0.23, "Co": 1.65}, "net_spin_moment_μB_per_formula_unit": 3.86}, "list_of_orders": [{"order": "parallel spins", "energy_meV_per_magnetic_atom": 0}, {"order": "spins opposed in none of the Co–Co pairs at 2.41 Å and half at 4.63 Å", "energy_meV_per_magnetic_atom": 17.4}, {"order": "spins opposed in none of the Co–Co pairs at 2.41 Å and all at 4.63 Å", "energy_meV_per_magnetic_atom": 39}, {"order": "spins opposed in 1/3 of the Co–Co pairs at 2.41 Å and 1/3 at 4.63 Å", "energy_meV_per_magnetic_atom": 79}]}, "ground_state": {"method": "r²SCAN", "program": "dft", "energy_above_hull_meV_per_atom": 36}, "notes_on_the_results": {"notes": ["By their coarse meshes of k-points, the list's energies can be several meV off.", "The polarisation is averaged over about 0.1 eV, and is negative since it favours the minority spin.", "This is the lowest state found from ten collinear starts. The list's distances and energies, per Co, are from rougher runs with fewer k-points, on the structure relaxed from parallel spins. With the two compared states relaxed and with the full k-points, the best other state of short period (spins opposed in none of the pairs at 2.41 Å and all at 4.63 Å) lies 31 meV per Co higher. An order that turns over less often, as with two layers up and two down, or unevenly, as with one spin in four, lies closer to parallel spins, at +14.7 meV per Co with the full k-points, but isn't counted as the best other state. The list leaves out further states, from +96 up."]}}